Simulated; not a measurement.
{"material": "amorphous Hf₅₁Ti₂₇Si₂₂ oxide", "nominal_atomic_percent": {"Hf": 17.0, "O": 66.67, "Si": 7.33, "Ti": 9.0}, "how_its_cells_were_made": "The learned potential PET-MAD-S 1.6 cooled 6 melts of about 100 atoms (starting temperature 3800 to 4400 K) at 85 to 97 K/ps, with its pressure corrected to DFT's, to 45% of their starting temperature, and then to 300 K in a few ps. VASP, in r²SCAN+rVV10 without spin, then relaxed each glass's atoms and volume at 0 K. Springs kept the hot anions from pairing. So fast a quench leaves more disorder than a real glass has, and the composition may really crystallise or unmix.", "cell": "Number 6 of 6. One cell's values scatter about the glass's.", "atoms_in_the_cell": {"Hf": 17, "O": 66, "Si": 7, "Ti": 9}, "structure": {"method": "A learned potential's quench, last relaxed in r²SCAN+rVV10 by our DFT code.", "cubic_cell_side_angstrom": 10.777, "positions_angstrom": {"Hf": [[9.53, 3.39, 7.5], [1.11, 4.41, 5.37], [7.44, 8.69, 6.57], [1.19, 5.49, 2.3], [7.46, 8.62, 10.35], [2.87, 7.87, 6.27], [8.99, 6.06, 4.87], [4.22, 4.98, 5.82], [10.6, 9.43, 7.03], [4.28, 5.79, 10.58], [4.26, 4.42, 2.68], [10.17, 0.62, 2.12], [3.07, 0.54, 2.31], [2.3, 2.12, 7.54], [3.34, 8.02, 2.71], [2.27, 2.62, 0.02], [7.54, 0.83, 8.09]], "O": [[6.68, 9.08, 4.65], [2.9, 3.46, 6.1], [10.78, 10.02, 8.83], [8.7, 10.2, 6.72], [5.57, 4.95, 9.37], [4.26, 6.09, 3.97], [9.49, 1.44, 8.41], [8.24, 10.54, 2.6], [2.34, 4.33, 3.51], [9.26, 7.69, 7.12], [1.0, 0.42, 6.57], [9.94, 0.71, 0.17], [9.87, 3.7, 9.43], [10.06, 5.1, 6.35], [3.63, 9.44, 1.19], [6.21, 9.78, 0.78], [7.75, 10.36, 9.52], [7.88, 4.83, 8.01], [2.85, 3.27, 8.99], [1.34, 9.15, 5.38], [10.47, 9.15, 1.88], [3.56, 4.07, 0.77], [8.03, 5.69, 3.08], [10.64, 5.07, 3.81], [0.02, 10.7, 4.07], [9.64, 2.41, 2.81], [5.41, 7.96, 2.78], [2.25, 5.92, 5.98], [6.12, 1.54, 4.88], [4.68, 10.21, 9.56], [6.08, 10.2, 7.32], [8.06, 6.26, 10.32], [8.56, 4.37, 1.1], [0.75, 4.2, 0.73], [5.71, 3.97, 6.94], [2.06, 9.59, 2.94], [1.48, 7.22, 3.39], [5.71, 5.44, 1.46], [5.12, 7.75, 10.52], [5.41, 4.07, 4.45], [1.15, 1.51, 9.34], [7.21, 6.83, 5.53], [10.42, 6.55, 1.22], [0.52, 2.96, 6.69], [3.61, 9.1, 7.54], [9.42, 8.42, 10.32], [5.35, 0.09, 2.87], [7.99, 2.37, 6.67], [1.21, 8.13, 10.68], [4.28, 2.34, 2.91], [2.8, 6.21, 9.28], [1.18, 7.92, 7.58], [3.9, 0.94, 7.52], [9.8, 7.86, 4.46], [10.45, 6.14, 9.22], [3.54, 1.3, 0.53], [7.65, 7.92, 1.58], [3.02, 6.34, 1.56], [6.74, 2.51, 8.92], [7.18, 7.77, 8.45], [8.18, 3.95, 4.71], [2.56, 0.89, 4.4], [3.86, 8.57, 4.66], [1.3, 1.36, 1.77], [4.71, 6.87, 6.37], [6.85, 2.54, 2.61]], "Si": [[10.52, 0.71, 9.46], [6.44, 4.01, 8.43], [4.8, 9.33, 0.11], [5.69, 1.61, 3.31], [10.53, 8.09, 0.64], [4.54, 10.32, 7.95], [1.38, 0.06, 5.02]], "Ti": [[9.96, 4.86, 10.73], [6.74, 3.13, 5.47], [7.45, 6.09, 1.42], [1.28, 7.1, 9.18], [8.34, 3.58, 2.82], [5.52, 7.54, 4.58], [8.61, 6.52, 8.54], [6.81, 9.54, 2.67], [0.39, 8.71, 3.6]]}}, "density": {"method": "The volume that VASP's r²SCAN+rVV10 gave after the learned potential's quench.", "known_error": "It was 4% from the measured density (root mean square) in 45 oxide glasses and dense films.", "g_per_cm3": 6.26}, "thermal_conductivity": {"method": "Calculated by the harmonic theory of Allen and Feldman, in r²SCAN+rVV10 without spin, by our plane-wave PAW DFT code. That relaxed the cell's atoms again at its volume, to 0.003 eV/Å, and found its force constants by perturbation theory, at 500 eV and Γ. They were interpolated to 4×4×4 wavevectors, with the long-ranged forces of the Born charges. A mode's diffusivity sums its couplings to the others by the heat flux, and we gave that sum's delta function a Gaussian's standard deviation of 1.2 meV, which is four spacings of the lower half of the modes. The modes have Bose–Einstein statistics, and the structure is frozen at every temperature. Anharmonicity, the long free paths of sound waves, any electrons' heat and a film's interfaces are left out.", "known_error": "It usually reads low, and it failed its check on films. For about 55 bulk oxide glasses at room temperature, it gave a median 0.8 of the measured value, and 0.65 to 1.1 for eight in ten. About a quarter of those were measured as diffusivities, which we multiplied by our own heat capacities. For 19 oxide and nitride films the median was 0.8 too, but that range was 0.5 to 1.6, and it predicted the changes between one laboratory's films no better than assuming none. In–Zn and In–Ga–Zn oxides read 0.45 to 0.75, and no oxide of Hf or Zr could be checked. Other temperatures are nearly unchecked, and the cold values can be much lower still, as Si₃N₄'s was at 100 K.", "at_300_k_w_per_m_k": 0.724, "along_x_y_and_z_at_300_k_w_per_m_k": [0.729, 0.705, 0.737], "by_temperature_w_per_m_k": {"100 K": 0.345, "150 K": 0.482, "200 K": 0.587, "250 K": 0.666, "300 K": 0.724, "400 K": 0.799, "500 K": 0.843, "600 K": 0.871}}, "dielectric_response": {"method": "Perturbation theory in r²SCAN+rVV10 by our DFT code, on a shifted 2×2×2 mesh, with the ions' part from the harmonic modes at Γ. One soft mode can dominate that part in a cell.", "known_error": "These weren't themselves checked against measurements. In 356 oxide cells both constants were a median 2% above those of a method in VASP, whose static constant erred by about 25% against measured oxides. That one was 1.6 to 1.8 times too high for five of nine films with much La or Zr, and only 0.4 to 0.6 of the four highest measured constants, those of Nb₂O₅, SrTa₂O₆, LaLuO₃ and a bismuth borate.", "electronic_dielectric_constant": 4.0, "static_dielectric_constant": 14.5, "mean_born_charges_e": {"Hf": 5.01, "O": -2.31, "Si": 3.67, "Ti": 4.62}}, "run_times": ["r²SCAN+rVV10 relaxation, perturbation theory with a field and Allen–Feldman sums in our DFT code (99 atoms): 719 s on 16 vCPUs (AMD EPYC)."]}